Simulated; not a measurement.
{"film": "amorphous Ga–Zn oxide (Ga:Zn = 1:2)", "defect": "one H in an oxygen vacancy", "method": "Plane-wave PAW DFT in VASP 6.6.1, with the potentials In_d, Ga_d_GW, Zn, O and H, at 450 eV, in a periodic amorphous cell of about 72 metal atoms, made self-consistent at the one k-point (¼, ¼, ¼). Each run begins with a rough one in PBEsol, which in a charged cell gives a BRMIX warning, as it starts from neutral atoms. Every run is a single point at a structure that r²SCAN relaxed in our DFT code, in a cell that a learned potential had quenched. A defect's structure is a minimum from a search about one site. It needn't be the lowest there, nor its charge the stable one. The cell has one defect for about 100 O, and a uniform background cancels any charge. Its O are matched to the perfect film's by the least movement, which also names any vacant site, and a distance from the defect is from the nearest of that site and its H. r²SCAN and LAK are meta-GGAs, and HSE06 is a screened hybrid. A quadrupole coupling, as NMR sees it, is C_Q = eQV_zz/h, where V_zz is the largest principal value in size of the electric field gradient at the nucleus, with the atoms at rest and no spin. η is that tensor's asymmetry, from 0 to 1, and near 1 the sign of C_Q means little. Q is 2.85783 for ²H, −25.58 for ¹⁷O, 772 for ¹¹⁵In, 107 for ⁷¹Ga and 122 for ⁶⁷Zn, in mb (Pyykkö, Mol. Phys. 116, 1328, 2018), the last good to 8%. The cores are frozen, so their polarisation is left out. The atoms described are any H, any hydroxyl's O, the nearest metal to any H on metal and, where electrons are trapped, the nearby metal or pair of metals whose spheres gain most s electrons in r²SCAN. Beside an H, those must also match the metals that hold the electrons in our DFT code. If that leaves no O or no metal, the most changed one is added, which is that within 4 Å whose 1s level the defect moves most, up or down. In, Ga and Zn count as bonded to O within 2.65, 2.35 and 2.5 Å, and to H within 2.45, 2.2 and 2.25, and H to O within 1.3.", "film's_making": "The film is modelled by 7 cubic, periodic and stoichiometric cells of 156 atoms, with no surface and no hydrogen of their own. A learned potential cooled each from a melt, at 30 K/ps from 1,900 to 700 K, at no pressure. Most compositions were cooled more slowly, but those like this one then tend to crystallise. 1 more of this film's cells was dropped for beginning to crystallise. r²SCAN relaxed the cells to zero pressure, though a cube keeps a shear stress of about 1 GPa, and aged them: it put a vacancy (neutral, and +2) or a proton at each O, or a hydride beside each metal atom, relaxed, undid that and relaxed again, and kept any form that was over 0.04 eV lower with no O–O or metal–metal bond. A wider search can still find lower ones. A sputtered or ALD film isn't made so, and its structure may differ.", "known_errors": "Against PySCF's r²SCAN with all electrons in 11 small molecules, the gradients at In, Ga and Zn were on average 10 to 12% too small with the usual potentials, and 2 to 4% with semicore ones, which free the next s and p shells. With either they were about 4% too small at O, and 3% too large at H. In four cells of amorphous InGaZnO₄, semicore potentials raised In's by 10%, Ga's by 9% and Zn's by 4%. No value here is corrected for that. In five defects' cells with the usual potentials, a cutoff of 600 eV or four k-points moved an element's in r²SCAN by under 1% on average. No larger cell was tried, and no second code has repeated a film.", "lab_check": "Against seven measured couplings of Zn, Ga and O in crystalline oxides and hydroxides, r²SCAN's median miss was 20%, which misses our bar of 15%, LAK's 20% and HSE06's 18%. r²SCAN's were 20 to 26% too small at three Ga, 43% at the one Zn, and up to 17% too large at three O. With semicore potentials, which we tried afterwards, its median miss was 18%. We found none at In or H, or in a film.", "series": "Quadrupole couplings: single H atoms in oxygen vacancies in amorphous Ga–Zn oxide (Ga:Zn = 1:2)", "cell": {"name": "cell 2, site 131", "atoms_with_no_defect": "Ga24 Zn48 O84", "side_Å": 12.45, "film's_density_g/cm³": 5.14}, "charge": "−1", "hydrogen_is": "H on metal", "metals_about_the_vacant_site_in_the_perfect_film": "Ga2Zn", "atoms_within_4_Å_of_the_defect_or_described_below,_by_their_numbers_in_this_cell,_xyz_in_Å": "the vacant site: -0.12 0.06 0.99; H 155: 0.00 0.00 0.00; Ga 2: 1.22 0.61 1.69; Zn 41: 0.30 0.66 -1.48; Zn 37: -0.72 -1.48 -0.25; Ga 23: -1.19 0.82 2.12; O 115: 2.18 1.30 0.07; O 123: -0.30 -1.07 -2.33; O 130: 1.21 -2.42 -0.32; O 122: -2.20 1.92 1.07; O 110: -2.44 -0.58 2.49; O 141: -2.60 -1.08 -0.48; O 79: 2.35 -0.67 2.33; O 76: -0.82 2.20 -1.74; O 104: -0.87 -2.85 1.30; O 89: 1.91 1.10 -2.57; O 84: -1.06 1.73 3.78; O 81: 1.96 2.36 2.37; Zn 26: -1.64 -2.22 3.09; Zn 56: 0.77 -2.60 -2.40; Ga 10: 3.31 0.94 -1.36; Ga 4: 0.85 -3.57 1.05; Zn 53: 1.79 -1.77 3.80; Ga 20: 2.24 3.11 0.64; Zn 59: 0.52 3.08 3.47; Zn 30: 3.08 -2.34 -0.87; Zn 50: -3.88 -1.22 0.92; Ga 12: -3.25 -0.85 -2.14", "about_this_form": ["A wider search in r²SCAN has since found a lower form at this site and charge.", "Its H is bonded as at charge +1, and metals nearby trap the two further electrons. Except in Ga-rich films with no In, such forms nearly always lie over their site's form at +1 in HSE06, even with the Fermi level at the conduction edge."], "nuclei": [{"nucleus": "²H of atom 155", "is": "an H on metal", "neighbours_(and_how_many_O_each_metal_has)": "Zn at 1.65 Å (3 O), Zn at 1.66 Å (4 O), Ga at 2.18 Å (3 O); nearest O at 2.54 and 2.58 Å", "C_Q_MHz": {"r²SCAN": -0.051, "LAK": -0.053, "HSE06": -0.053}, "η": {"r²SCAN": 0.76, "LAK": 0.75, "HSE06": 0.75}}, {"nucleus": "¹⁷O of atom 123", "is": "the most changed O within 4 Å", "neighbours_(and_how_many_O_each_metal_has)": "Zn at 1.87 Å (4 O), Zn at 1.89 Å (4 O), Zn at 2.01 Å (3 O), Zn at 2.16 Å (4 O)", "from_the_defect_Å": 2.58, "in_the_perfect_film": "Zn at 1.91 Å (4 O), Zn at 1.92 Å (4 O), Zn at 1.96 Å (4 O), Zn at 2.15 Å (5 O)", "moved_from_there_Å": 0.31, "in_the_perfect_film_in_r²SCAN": {"C_Q_MHz": 3.81, "η": 0.3}, "C_Q_MHz": {"r²SCAN": 2.81, "LAK": 2.65, "HSE06": 2.94}, "η": {"r²SCAN": 0.48, "LAK": 0.44, "HSE06": 0.5}}, {"nucleus": "⁶⁷Zn of atom 41", "is": "the nearest metal to an H on metal", "neighbours": "O at 1.93, 2.00 and 2.01 Å; H at 1.65 Å; nearest metal Zn at 2.66 Å", "from_the_defect_Å": 1.65, "in_the_perfect_film": "O at 1.92, 1.96, 2.05 and 2.10 Å; nearest metal Zn at 2.89 Å", "moved_from_there_Å": 0.24, "in_the_perfect_film_in_r²SCAN": {"C_Q_MHz": 17.5, "η": 0.43}, "C_Q_MHz": {"r²SCAN": 19.4, "LAK": 19.8, "HSE06": 19.8}, "η": {"r²SCAN": 0.57, "LAK": 0.58, "HSE06": 0.59}}, {"nucleus": "⁷¹Ga of atom 2", "is": "a metal with a share of the trapped electrons", "neighbours": "O at 1.82, 2.00 and 2.01 Å; H at 2.18 Å; nearest metal Ga at 2.46 Å", "from_the_defect_Å": 1.61, "in_the_perfect_film": "O at 1.78, 1.83, 1.87 and 1.88 Å; nearest metal Ga at 2.93 Å", "moved_from_there_Å": 0.45, "s_electrons_gained_in_r²SCAN": 0.1, "in_the_perfect_film_in_r²SCAN": {"C_Q_MHz": 26.5, "η": 0.63}, "C_Q_MHz": {"r²SCAN": -32.5, "LAK": -34.0, "HSE06": -34.1}, "η": {"r²SCAN": 0.74, "LAK": 0.72, "HSE06": 0.73}}, {"nucleus": "⁷¹Ga of atom 23", "is": "a metal with a share of the trapped electrons", "neighbours": "O at 1.83, 1.90 and 1.91 Å; nearest metal Ga at 2.46 Å", "from_the_defect_Å": 1.74, "in_the_perfect_film": "O at 1.79, 1.85, 1.85 and 1.86 Å; nearest metal Zn at 3.07 Å", "moved_from_there_Å": 0.4, "s_electrons_gained_in_r²SCAN": 0.07, "in_the_perfect_film_in_r²SCAN": {"C_Q_MHz": -11.7, "η": 0.26}, "C_Q_MHz": {"r²SCAN": -19.5, "LAK": -20.8, "HSE06": -20.5}, "η": {"r²SCAN": 0.31, "LAK": 0.31, "HSE06": 0.33}}], "other_atoms_within_4_Å": {"columns": "the atom (and its neighbours), its distance from the defect in Å, C_Q in MHz in the perfect film in r²SCAN, the same here in r²SCAN, LAK and HSE06, and η here in r²SCAN", "rows": ["Zn 37 (4 O and 1 H, was 5 O) 1.66 -15.7 22.4 22.9 22.4 0.42", "O 115 (Ga3, was Ga3Zn) 2.54 2.15 5.25 5.05 5.39 0.35", "O 130 (GaZn3) 2.72 3.74 4.02 3.80 4.17 0.35", "O 122 (GaZn2) 2.79 4.66 4.75 4.43 4.89 0.81", "O 110 (GaZn3) 2.84 1.82 1.77 1.73 1.81 0.66", "O 141 (GaZn2) 2.86 4.99 5.14 4.78 5.33 0.55", "O 79 (GaZn2) 2.90 5.51 4.60 4.28 4.76 0.45", "O 76 (GaZn2) 2.92 5.16 5.40 5.00 5.61 0.30", "O 104 (Ga2Zn2) 3.03 -1.78 1.38 1.26 1.50 0.94", "O 89 (Ga2Zn) 3.39 5.07 5.36 4.99 5.54 0.70", "O 84 (Ga2Zn2) 3.39 -2.75 2.93 2.81 2.98 0.40", "O 81 (Ga2Zn2) 3.39 2.44 -1.89 -1.90 -1.93 0.76", "Zn 26 (4 O) 3.46 -18.5 -23.8 -24.0 -24.9 0.42", "Zn 56 (4 O) 3.62 29.5 30.9 31.5 31.6 0.75", "Ga 10 (4 O) 3.69 19.9 20.1 20.0 20.7 0.27", "Ga 4 (4 O) 3.76 13.1 16.6 16.6 17.4 0.90", "Zn 53 (4 O) 3.86 8.9 13.7 14.0 14.0 0.67", "Ga 20 (4 O, was 5 O) 3.87 27.8 27.4 27.4 28.4 0.37", "Zn 59 (4 O) 3.96 -22.0 33.1 33.6 33.7 0.82", "Zn 30 (4 O) 3.97 26.9 30.3 30.8 30.8 0.48", "Zn 50 (4 O) 3.97 26.8 23.4 23.7 24.0 0.87", "Ga 12 (4 O) 3.98 -18.9 -20.0 -20.1 -21.0 0.84"]}, "run_times": ["r²SCAN ground state, with core levels and field gradients, in VASP, 2 runs (156 atoms): 499 to 676 s each on 16 vCPUs (AMD EPYC, Intel Xeon).", "LAK ground state, with core levels and field gradients, in VASP (156 atoms): 345 s on 16 vCPUs (AMD EPYC).", "HSE06 ground state, with core levels and field gradients, in VASP (156 atoms): 2,521 s on 16 vCPUs (AMD EPYC)."]}